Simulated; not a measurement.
{"formula": "Ba3YSn2O9", "space_group": "P-3m1", "property": "Mössbauer parameters", "of": {"nucleus": "119Sn"}, "method": {"name": "r²SCAN", "program": "dft", "known_error": "In our tests its isomer shifts missed 27 measured ones by 0.12 mm/s on average, and its splittings were typically a quarter off, and too large for tin(II)."}, "notes": ["The parameters are for atoms at rest. Velocities are for the γ ray of 23.87 keV. The splitting has the sign of eQVzz, for the excited level's tabulated quadrupole moment Q of −132 mb (Stone, IAEA, INDC(NDS)-0833, 2021).", "The hyperfine field rests on the calculated magnetic order, leaves out its orbital and dipolar parts, and isn't given as a value. At Sb in Pd₂MnSb it was 15% too large (Phys. Rev. C 13, OSTI 7362589).", "The isomer shift is against CaSnO₃ or SnO₂, from the density at the nucleus by a straight line that is fitted to the measured shifts of 27 sites. How well it ranks similar crystals hasn't been tested.", "Spin–orbit coupling is left out, which can move the gradients at and beside Sn. In our tests it moved some heavy elements' by next to nothing, and Bi's in Bi₂Se₃ by over half.", "The gradients are those of the magnetic state, whose order, uneven filling of the orbitals or slight distortion can give a site a gradient or an asymmetry that the structure's symmetry forbids.", "The remaining notes are on the crystal's structure and ground state.", "r²SCAN can give a metal moments that are too large, or that the real one lacks, and can choose the wrong order."], "caution": "The crystal's structure or ground state is in some doubt; see the notes after the results.", "values": {"sites": {"Sn": {"isomer_shift_mm_per_s": 0.08, "quadrupole_splitting_mm_per_s": -0.12, "Vzz_1e21_V_per_m2": 1.43, "asymmetry": 0, "Vzz_axis": "along c", "contact_hyperfine_field_T": null}}}, "structure": {"cell": {"a": 5.97, "c": 7.335}, "sites": [["Ba", "1a", 0, 0, 0], ["Ba", "2d", "1/3", "2/3", 0.3319], ["Y", "1b", 0, 0, 0.5], ["Sn", "2d", "1/3", "2/3", 0.8382], ["O", "3e", 0.5, 0, 0], ["O", "6i", 0.1726, 0.8274, 0.6781]], "relaxed_in": "r²SCAN", "starting_structure": "a calculated one from the Alexandria database"}, "ground_state": {"method": "r²SCAN", "program": "dft", "energy_above_hull_meV_per_atom": 37, "magnetic_order": "ferromagnetic", "kind_of_order_is_decided_in_this_method": false}, "notes_on_the_results": {"notes": ["At Sn the calculation gives a contact hyperfine field of −6.6 T, counted as positive along the crystal's net spin moment.", "By Löwdin's projections, Sn's valence shell holds 0.77 s and 1.51 p electrons, of which the p orbital along the axis of Vzz holds 0.50 electrons, and the two across it 0.51 each on average. These counts move charge from anions to cations, so they compare only between sites with like neighbours, and to about 0.03 electron. In our tests an imbalance of under 0.2 electron followed the gradient poorly. In a few test crystals an s electron was worth about +3.6 mm/s of shift, and a p electron −0.4.", "The remaining notes are on the crystal's structure and ground state.", "The magnetic order is undecided, since the lowest states are too close to rank with confidence.", "The ground state's Fermi level lies about 0.2 eV below a gap of about 3.4 eV, with 1 hole between them for every 15 atoms. The crystal's carriers and moments are those of holes in its anions' p bands. A functional without exact exchange spreads such holes too far, and so can a hybrid on the same symmetric structure. A real crystal would probably trap them, on single anions or in bonds between two, and not be a magnetic metal."]}, "run_times": {"this_property": ["r²SCAN single point with electric field gradients, 2 runs (15 atoms, spin-polarised): 24 s (525 k-points) and 34 s (972 k-points) on 16 vCPUs (AMD EPYC).", "r²SCAN single point (15 atoms, 525 k-points, spin-polarised): 30 s on 16 vCPUs (AMD EPYC).", "Together these used 23 vCPU-minutes."]}}